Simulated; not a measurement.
{"formula": "Li6Ag5Zn", "space_group": "C2/m", "property": "electric field gradients and quadrupole couplings", "method": {"name": "r²SCAN", "program": "dft", "known_error": "In our tests on 74 crystals, 83 quadrupole couplings of various elements lay typically 10% from the measured ones, and within 25% four times in five, though small ones can be far off."}, "notes": ["The gradients are for atoms at rest. Vzz is the tensor's principal value of largest size. A coupling is the size of eQVzz/h, for the isotope's tabulated quadrupole moment Q (Stone, IAEA, INDC(NDS)-0833, 2021). A site's number counts its element's sites in the structure's order."], "caution": "Some of these results are doubtful; see the notes after them.", "values": {"sites": {"Li1": {"Vzz_1e21_V_per_m2": -0.02}, "Li2": {"Vzz_1e21_V_per_m2": -0.02}, "Ag1": {"Vzz_1e21_V_per_m2": 3.13, "asymmetry": 0.26}, "Ag2": {"Vzz_1e21_V_per_m2": 2.32, "asymmetry": 0.13}, "Ag3": {"Vzz_1e21_V_per_m2": 1.71, "asymmetry": 0.03}, "Zn": {"Vzz_1e21_V_per_m2": 1.33, "asymmetry": 0.32, "Vzz_axis": "at 50° to its shortest bond (to Li)", "isotope": "67Zn", "quadrupole_coupling_size_MHz": 3.93, "highest_NQR_line_MHz": 1.16}}}, "structure": {"cell": {"a": 13.755, "b": 6.037, "c": 4.544, "beta": 101.57}, "sites": [["Li", "4g", 0, 0.2496, 0], ["Li", "8j", 0.1664, 0.2497, 0.6836], ["Ag", "2c", 0, 0, 0.5], ["Ag", "4i", 0.1679, 0, 0.1832], ["Ag", "4i", 0.3353, 0, 0.8142], ["Zn", "2d", 0, 0.5, 0.5]], "relaxed_in": "r²SCAN", "starting_structure": "a calculated one from the Alexandria database"}, "ground_state": {"method": "r²SCAN", "program": "dft", "energy_above_hull_meV_per_atom": 23, "magnetic_order": "none"}, "notes_on_the_results": {"notes": ["At Zn, a coarser mesh of k-points changes the gradient by 13%.", "At Li1, Li2, Ag1, Ag2 and Ag3, a coarser mesh of k-points may change the gradient by up to a quarter, or by 0.04 × 10²¹ V/m² where it is small.", "At Li1 the asymmetry comes out as 0.73, and 7Li's coupling and highest NQR line as 0.022 and 0.012 MHz. Only Vzz is given as a value, and it shows only that the gradient is near zero, since in a metal so small a one may be mostly the k-mesh's noise.", "At Li2 the asymmetry comes out as 0.51, and 7Li's coupling and highest NQR line as 0.019 and 0.01 MHz. Only Vzz is given as a value, and it shows only that the gradient is near zero, since in a metal so small a one may be mostly the k-mesh's noise."]}, "run_times": {"this_property": ["r²SCAN single point with electric field gradients, 2 runs (12 atoms): 18 s (1,125 k-points) and 20 s (540 k-points) on 16 vCPUs (Intel Xeon)."]}}